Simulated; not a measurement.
{"formula": "RhSiTe", "space_group": "P2_1/c", "property": "effective masses", "method": {"name": "r²SCAN without spin–orbit coupling or phonons, as the bare bands' conductivity masses, averaged over each edge's carriers at 300 K", "program": "The DFT code and BoltzTraP2 26.3.1", "known_error": "We have no test on the edges of a gap that may lie between d levels, whose masses depend strongly on the functional."}, "notes": ["A carrier's mass is the harmonic mean over directions.", "The distance to the next band is the least at one k-point, among the states within 0.1 eV of the edge.", "Spin–orbit coupling on its heavy atoms can change the masses markedly.", "Coordinates of k are in the reciprocal axes of the conventional cell."], "caution": "The crystal's structure or ground state is in some doubt; see the notes after the results.", "values": {"electron_mass_mₑ": 0.5, "electron_masses_by_direction_mₑ": {"at 9° from [10−1]": 0.39, "at 9° from [101]": 0.56, "along b": 0.59}, "electron_density_of_states_mass_mₑ": 0.9, "effective_density_of_conduction_states_at_300_K_per_cm3": 2.1e+19, "conduction_bottom_at": "zone-boundary point k = (0.5, 0.5, −0.5)", "distance_to_the_next_conduction_band_eV": 0.0, "hole_mass_mₑ": 0.37, "hole_masses_by_direction_mₑ": {"at 4° from c": 0.24, "along b": 0.34, "at 4° from the normal to the bc plane": 0.98}, "hole_density_of_states_mass_mₑ": 1.2, "effective_density_of_valence_states_at_300_K_per_cm3": 3.2e+19, "valence_top_at": "near k = (0.14, 0.01, 0.35)", "distance_to_the_next_valence_band_eV": 0.0}, "structure": {"cell": {"a": 6.38, "b": 6.286, "c": 6.354, "beta": 114.82}, "sites": [["Rh", "4e", 0.2111, 0.0149, 0.2091], ["Si", "4e", 0.142, 0.1475, 0.8341], ["Te", "4e", 0.3395, 0.6193, 0.147]], "relaxed_in": "r²SCAN", "starting_structure": "a calculated one from the Alexandria database"}, "ground_state": {"method": "r²SCAN", "program": "dft", "energy_above_hull_meV_per_atom": 18, "magnetic_order": "none"}, "notes_on_the_results": {"notes": ["Two bands meet at the conduction bottom.", "The remaining notes are on the crystal's structure and ground state.", "Another structure of this formula, one built by analogy in space group Pbca, lies 8 meV per atom below the crystal.", "Without spin–orbit coupling, a narrow gap in r²SCAN of a compound of Sb, Te, Hg or Tl can be too wide as well as too narrow."]}, "run_times": {"this_property": ["r²SCAN single point with band energies, 6 runs (12 atoms, 90 k-points): from 9 s (bands at 75 k-points) to 20 s (bands at 320 k-points) on 16 vCPUs (AMD EPYC), summing to 90 s.", "r²SCAN single point with band energies (12 atoms, 90 k-points, bands at 1 k-point): 14 s on 4 vCPUs (AMD EPYC).", "BoltzTraP2, band interpolation and Boltzmann transport (12 atoms, 5 bands, 630 irreducible k-points): 40 s on 4 vCPUs (Intel Xeon).", "Together these used 28 vCPU-minutes."]}}